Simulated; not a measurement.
{"fragment": "CH3", "formula": "CH3", "covered_by": "acac*, 4 in the cell, or 2.5 a nm²", "abbreviations": {"acac": "acetylacetonate, C5H7O2"}, "face": "RuAl(100)", "about": "Part of a network of reactions for the thermal atomic layer deposition of RuAl on itself. The slab was cut from the crystal at rev-vdW-DF2's lattice (a = 2.993 Å), and is 8.8 Å thick, with its lowest 57% of atoms held and Al outermost. In rev-vdW-DF2 it had the lowest surface energy of 8 endings of 5 low-index faces that aren't polar, each in its smallest cell, at chemical potentials midway between those of the film's equilibria with its two neighbouring solids. In rev-vdW-DF2's tests of this slab with Cl, CO and an adatom, a finer k-mesh than the energies' moved an energy of adsorption by up to 0.02 eV (0.9%), a wider cell (where the site was the same) by 0.02 eV (0.9%), and more held layers by 0.02 eV (1.2%), where the percentages are of those energies' mean size.", "method": "Plane-wave PAW DFT in our DFT code. rev-vdW-DF2 made the structures and vibrations, from starts that learned potentials proposed, and r²SCAN+rVV10, optB88-vdW and RPBE are single points on those structures. optB88-vdW is close kin to rev-vdW-DF2, so their agreement shows little. RPBE has no dispersion, so it binds large fragments too weakly, to the slab and to each other. A star marks what is adsorbed. Energies are electronic, with no zero-point energy unless they say so. PET-MAD ran with D3 dispersion. The slab is Al72Ru54, with its lowest 72 atoms held, in a cell of 1.61 nm² by 27.5 Å, with a dipole correction. Its k-mesh is 2×2 shifted for structures and 3×3 for energies, which are extrapolated from a Gaussian smearing of 0.2 eV. Each energy had a search for lower electronic states. rev-vdW-DF2's also tested for a magnet, and the other methods have spin only where it found one. In a bond or a structure the slab's atoms are marked (s) and the layer's (l), and z is from the slab's highest atom under the layer alone. Atoms count as bonded within 1.22 times the sum of their covalent radii plus 0.1 Å, and hollows of different stacking aren't told apart. Wavenumbers are with the slab held still, so by the reduced mass the stretch of a bond to one of its atoms is too low, by up to about half where that atom is much the lighter. The layer is held still too, so the stretch of a heavy atom's bond to one of its light atoms can be several times too low. The layer's copies are spectators, and whatever the equation names is added to them. Every structure has that same count, which stay whole on the slab but are arranged anew, and its energy is taken against the layer alone, as its own search arranged it, which needn't be the lowest way. What is added can squeeze the spectators into the rest of a small cell, which can cost more than on a wide face at this coverage. Only a metal atom that is added, bare or in a complex, may bond to spectators, and not if one of its ligands is their like. Any other bond to one counts as another species, and so as another step. Whether such a layer would form, or last at a process's temperature, isn't tested here.", "the_layer_alone_in_rev-vdW-DF2": {"copies_by_their_bonds": {"O to 1 Al (×2)": 3, "C to 1 Al; O to 1 Al (×2)": 1}}, "known_errors": ["Against 9 binding energies of H, O and small molecules on Ru, Rh and Ir, derived from measurements, the mean absolute error was 0.33 eV (29% of the mean size) in rev-vdW-DF2, 0.49 (43%) in r²SCAN+rVV10, 0.33 (29%) in optB88-vdW and 0.29 (25%) in RPBE. In rev-vdW-DF2, all of them were too strong. RPBE's error is mostly that of NH₃ and two alkanes, which it binds too weakly or not at all. In rev-vdW-DF2, 7 differences between them of over 0.2 eV (0.61 on average) were 25% off, and 100% had the right sign. So rev-vdW-DF2 missed our pass mark (0.2 eV and 25%, with differences under 50% off and 85% right in sign). Trends between faces are barely tested. No measured case had a halogen, a precursor or a large ligand, or was on Mo or a compound.", "That check is of clean faces. Among spectators only two values were checked, water's binding among O on Ru and CO's barrier to burning among O on Rh (with 0.44 of a layer, against the measured 0.5), and the mean absolute error was 0.18 eV (20% of the mean size) in rev-vdW-DF2, 0.33 (37%) in r²SCAN+rVV10, 0.18 (21%) in optB88-vdW and 0.27 (30%) in RPBE. These are too few for a pass.", "A lower arrangement may exist. A fragment that is no step's reactant has seldom had such a start.", "Of 161 random states and tops on covered faces, a search twice as long from another seed found one lower by over 0.1 eV for 29 (18%), by 1.12 eV at most, and only a higher one for 25. It found one for 1 of the 2 that had none.", "In 14 random cases with no spin in the narrower cells, VASP's r²SCAN+rVV10 gave the saddles' heights over their two ends within 0.008 eV of this program's on average (1.0% of their mean size), and 0.04 eV at worst."], "search": "The learned potential PET-MAD relaxed 68 starts, and then 32 changes to the lowest. Some were set aside, as a spectator broke up (14 starts); it bonded to a spectator (5 starts). Another learned potential relaxed the lowest again. DFT relaxed 4 of the proposed structures.", "reaction": "CH3(g) → CH3*", "its_energy_eV": {"covered": {"rev-vdW-DF2": -2.31, "r²SCAN+rVV10": -2.11, "optB88-vdW": -2.37, "RPBE": -1.87, "range": "0.50 eV, 23% of their mean size (0.26 eV without RPBE)", "signs": "agree"}, "clean": {"rev-vdW-DF2": -2.35, "r²SCAN+rVV10": -2.12, "optB88-vdW": -2.38, "RPBE": -2.03}}, "rise_from_the_clean_face_eV": {"rev-vdW-DF2": 0.04, "r²SCAN+rVV10": 0.01, "optB88-vdW": 0.01, "RPBE": 0.16, "range": "0.15 eV, of values near zero (0.03 eV without RPBE)", "signs": "too near zero to tell"}, "in_rev-vdW-DF2": {"bonded": "C to 1 Al", "bonded_on_the_clean_face": "C to 1 Al", "bonds_to_the_slab_Å": {"C1–Al(s)": [2.02]}, "own_bonds_Å": {"C1–H2": 1.1, "C1–H3": 1.1, "C1–H4": 1.1}, "bader_charge_e": -0.78, "bader_charges_e": {"C1": -0.66, "H2": -0.04, "H3": -0.05, "H4": -0.03}, "work_function_eV": {"the_layer_alone": 2.97, "with_it": 3.0}, "to_the_nearest_spectators_Å": ["H3–H(l) 2.05", "H3–H(l) 2.09", "C1–O(l) 3.19"], "structure_Å": "C1 0.00 0.00 2.11; H2 -0.34 0.95 2.56; H3 -0.69 -0.79 2.43; H4 0.99 -0.23 2.54; Al(s) 0.02 0.07 0.09; H(l) -2.29 -0.29 3.61; H(l) -0.21 -2.18 3.91; O(l) 2.20 2.28 1.80"}, "notes": ["Some of the clean face's values are from a cell of another width."], "run_times": ["a search for a fragment's layers with the learned potential PET-MAD (266 atoms): 10,473 s on 16 vCPUs (AMD EPYC).", "anneals by molecular dynamics, and relaxations with a learned potential, and not DFT (182 atoms): 135 s on one shared H100.", "relaxations with a learned potential, and not DFT, 2 runs (182 to 186 atoms): 2 to 4 s each on one shared H100.", "rev-vdW-DF2 relaxation of a slab in our DFT code, 8 runs (182 to 186 atoms): 246 to 1,521 s each on 16 vCPUs (AMD EPYC).", "rev-vdW-DF2 single point on a slab in our DFT code, with a search for lower electronic states, 4 runs (182 to 186 atoms): 48 to 1,594 s each on 16 vCPUs (AMD EPYC, Intel Xeon).", "a search for a fragment's poses with the learned potential PET-MAD (130 atoms): 152 s on 16 vCPUs (AMD EPYC).", "a search for a fragment's poses among spectators with the learned potential PET-MAD (186 atoms): 1,199 s on 16 vCPUs (AMD EPYC).", "r²SCAN+rVV10 single point on a slab in our DFT code, with a search for lower electronic states, 2 runs (182 to 186 atoms): 230 to 356 s each on 16 vCPUs (AMD EPYC).", "optB88-vdW single point on a slab in our DFT code, with a search for lower electronic states, 2 runs (182 to 186 atoms): 135 to 203 s each on 16 vCPUs (Intel Xeon).", "RPBE single point on a slab in our DFT code, with a search for lower electronic states, 2 runs (182 to 186 atoms): 90 to 183 s each on 16 vCPUs (AMD EPYC, Intel Xeon).", "rev-vdW-DF2 force constants of an adsorbate by finite differences in our DFT code (186 atoms): 989 s on 16 vCPUs (Intel Xeon)."]}